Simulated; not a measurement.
{"formula": "HgSnBi2", "space_group": "R-3m", "property": "relaxed structure and formation energy", "method": {"name": "r²SCAN+rVV10", "program": "our DFT code"}, "notes": ["A learned potential took the relaxation's first steps, and DFT finished it. No distortion of lower symmetry was looked for, except any that an order of spins or orbitals brings, so the crystal may be unstable against one.", "The values with spin–orbit coupling rest on a further run, with no atom moved. All the others leave it out. In our tests on six compounds, our DFT code and VASP differed by 0.01 eV per atom on average in the coupling's effect on the formation energy.", "The hull is built from a list of measured and predicted phases of these elements, in the same method. Most of those were relaxed by a learned potential and then loosely by DFT, which in a few left the potential's cell as it was.", "Without spin–orbit coupling, which lowers free atoms of Tl, Pb, Bi and Po, the cohesive energy is too high.", "The states at the Fermi level are averaged over about 0.1 eV.", "Our list of phases has no other structure of this formula, so none was compared."], "values": {"formation_energy_eV_per_atom": 0.1, "energy_above_hull_meV_per_atom": 100, "cohesive_energy_eV_per_atom": 2.23, "band_gap_eV": 0.0, "states_at_fermi_level_per_eV_per_atom": 0.55, "unenhanced_sommerfeld_coefficient_mJ_per_K2_per_mol_of_atoms": 1.29, "density_g_per_cm3": 10.31, "volume_Å3_per_atom": 29.69, "magnetic_order": "none", "formation_energy_with_spin_orbit_eV_per_atom": 0.062, "band_gap_with_spin_orbit_eV": 0.0, "states_at_fermi_level_with_spin_orbit_per_eV_per_atom": 0.48, "dimensions_of_bonding": 3, "is_polar": false, "nearest_neighbours_Å": {"Hg–Bi": 3.09, "Sn–Bi": 3.11}, "neighbours": {"Hg": "6 Bi at 3.09 Å [octahedron]", "Sn": "6 Bi at 3.11 Å [octahedron]", "Bi": "3 Hg at 3.09 Å and 3 Sn at 3.11 Å"}, "lowest_mixture_of_other_formulas": [{"formula": "Bi", "share_of_atoms": 0.5}, {"formula": "Hg", "share_of_atoms": 0.25}, {"formula": "Sn", "share_of_atoms": 0.25}], "energy_above_that_mixture_meV_per_atom": 100}, "structure": {"cell": {"a": 4.378, "c": 21.464}, "sites": [["Hg", "3a", 0, 0, 0], ["Sn", "3b", 0, 0, 0.5], ["Bi", "6c", 0, 0, 0.2509]], "relaxed_in": "r²SCAN+rVV10", "before_relaxation": {"source": "a calculated one from the Alexandria database", "space_group": "R-3m", "cell": {"a": 4.411, "c": 22.152}, "sites": [["Hg", "3a", 0, 0, 0], ["Sn", "3b", 0, 0, 0.5], ["Bi", "6c", 0, 0, 0.2501]]}}, "notes_on_the_results": {"notes": ["The formation energy is relative to solid Hg, grey Sn and rhombohedral Bi.", "No moments survive from a start with parallel spins."], "on_the_method": {"known_error": "On compounds with a large volume per atom in our tests, it missed measured formation enthalpies by 0.06 eV per atom and volumes by 1.7% on average. Its competing phases and elements may have used any of our builds. Put on one zero, their energies agreed within 0.13 meV per atom in nine of ten, but about one magnetic run in fifty ended in another state."}}, "run_times": {"relaxation_and_ground_state": ["The learned potential PET-MAD, first guess at the structure, which DFT may not use (4 atoms): 10 s on 4 vCPUs (AMD EPYC).", "Our DFT code, r²SCAN+rVV10 single point, 3 runs (4 atoms): from 6 s (256 k-points, light settings) to 9 s (108 k-points, spin-polarised) on 4 vCPUs (AMD EPYC), summing to 22 s.", "Our DFT code, r²SCAN+rVV10 relaxation (4 atoms, 338 k-points, 4 steps): 11 s on 4 vCPUs (AMD EPYC).", "Our DFT code, r²SCAN+rVV10 relaxation (4 atoms, 2,025 k-points, 6 steps): 25 s on 16 vCPUs (Intel Xeon).", "Our DFT code, r²SCAN+rVV10 single point with band energies (4 atoms, 392 k-points, bands at 180 k-points): 14 s on 4 vCPUs (AMD EPYC).", "Our DFT code, r²SCAN+rVV10 single point with density of states (4 atoms, 1,323 k-points): 12 s on 16 vCPUs (AMD EPYC).", "Our DFT code, r²SCAN+rVV10+SOC single point with density of states (4 atoms, 1,323 k-points): 15 s on 16 vCPUs (AMD EPYC).", "Together these used 18 vCPU-minutes."]}}